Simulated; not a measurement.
{"title": "Selective deposition: the packing of a layer of SiMe₃(NMe₂) [(dimethylamino)trimethylsilane] on bare W(110)", "series": [{"series": "Selective deposition: a layer of SiMe₃(NMe₂) [(dimethylamino)trimethylsilane] on each surface", "what_changes": "the surface"}, {"series": "Selective deposition: a layer of each inhibitor on bare W(110)", "what_changes": "the inhibitor"}], "layer": "a layer of SiC₅H₁₄N from SiMe₃(NMe₂), held by C–W and N–W bonds", "equation": "SiMe₃(NMe₂) → SiC₅H₁₄N* + ½ H₂", "notation": "A star marks what is bound to the surface.", "method": {"slab": "The slab was cut from the bulk crystal, with 4 atomic layers. The lowest 2 are held at the bulk's places. Its pattern was then repeated in a wider cell. For this record DFT relaxed all but the 42 held atoms of the slab's 84 (W₈₄), in a periodic cell of 12.94 by 12.94 Å at 118° (1.48 nm²) that is 25 Å high.", "dft": "Plane-wave PAW DFT, with a cutoff of 510 eV (around which the plane waves fade out), a 2×2 mesh of k-points shifted from Γ by 0.5 and 0.5 of a step, Gaussian smearing of 0.2 eV and a dipole correction. Each gas is one molecule in a box, at the same cutoff. Structures were converged on r²SCAN+rVV10's own forces, nearly always to 0.04 eV/Å, and to 0.1 unless a doubt says otherwise, by our optimiser, in which a learned potential only chooses the next point. Each energy is then a single point with a search for lower electronic states, magnetic ones included. The values in optB88-vdW, rev-vdW-DF2 and RPBE are such single points on r²SCAN+rVV10's structures, and not those methods' own minima or saddles. RPBE has no dispersion term, so can put a state that dispersion binds, as it does a large adsorbed molecule, far too high.", "form": "Its form is the product of a first reaction on the clean face: scission of one of its C–H bonds. Our rule on r²SCAN+rVV10's rates picked it as the likeliest to last, of the forms that were calculated. The hydrogen that it leaves on the face is taken to go as H₂, with no barrier calculated. The fragment may well go on to lose more, which this layer leaves out.", "search": "Molecules were added one at a time, from 405 starts in all, which the potential PET-MAD (PET-MAD-S 1.6, learned from r²SCAN without spin), with D3(BJ) added, relaxed and ranked. The molecules could change their sites, and evenly spaced starts were tried too. The best were also annealed from 450 K with a second learned potential. At each listed coverage DFT took a few steps from the best few of each search, and relaxed the lowest. A lower packing may exist."}, "known_errors": ["This method's transition states missed our check against measurements: r²SCAN+rVV10 put 18 of 19, mostly of small molecules on silicon and metals, lower against the gas than experiments do, and was off by 0.38 eV on average (76% of their mean size, or 3.7 decades in a rate at 250 °C), and rev-vdW-DF2 by 0.30 eV (59%). A second check judged r²SCAN+rVV10's mean errors by pass marks that we fixed beforehand. Its measurements are mostly of small molecules, and its desorptions mostly of weakly bound ones, near 200 K. The 55 free-energy barriers to desorption from metals were 22% off, mostly too high, which passes, but is no better than guessing one value for all (rev-vdW-DF2 was 30% off, mostly too low, and misses). Without Au and Ag r²SCAN+rVV10's error is 32%, which would miss. The 31 on bare oxides and graphite were 18% off, which passes (rev-vdW-DF2 was 29% off, and misses). The 20 prefactors of desorption were 1.5 decades off, mostly too high, which only just passes, but is no better than guessing one value for all. The 16 free-energy barriers to a first reaction on metals were 26% off, mostly too low, which misses (rev-vdW-DF2 was 26% off, mostly too low, and misses). The 14 free-energy barriers to a layer's decomposition on metals were 51% off, mostly too high, which misses, and is no better than guessing one value for all (rev-vdW-DF2 was 50% off, and misses). The worst was four times too high, in a perfect layer that left its fragments no free site, and 3 more layers gave no value. The 10 chances that a precursor reacts at a collision were 4.2 decades off, too high in 8, which misses, and is no better than guessing one value for all (rev-vdW-DF2 was 4.0 decades off, too high in 8, and misses). About half of those references are our estimates from the dose that saturates a face, whereas the calculation is for its best site. The 12 chances that H₂ or CH₄ reacts at a collision with a metal were 1.6 decades off, too high in 12, which passes (rev-vdW-DF2 was 1.0 decades off, too high in 10, and passes). The 43 full layers' densities were 27% off, which misses. On metals the outcome was right for 42 of 43 molecules that react on heating, and 18 of 27 that leave whole, which misses. Another 5 of its slowest cases hadn't ended. No rate was checked for a precursor of Mo, Ru or Hf, on a native oxide, or for any precursor on a layer.", "Of 30 random early layers that were searched again, twice as hard and from another seed, 28 (nine on conductors) were compared in r²SCAN+rVV10, as the other two had since been given another form. The full layer's count changed in 10 (36%), by one molecule in seven and by two in three, so its density is rough. At the same coverage the mean energy of adding moved by 0.05 eV on average (4% of its mean size), either way. The first molecule's moved by over 0.1 eV in five, and by 0.69 eV (32%) at most.", "Every molecule takes one form, that of the first on the clean face, and counts only if it lies about as close to the face as that. Later reactions, such as further bonds to the face or cross-links, are left out, as are the barriers to adding each molecule. The cell holds a whole number of molecules, so the density comes in steps of 0.67 per nm². A real layer has disorder and gaps that so small a cell can't show.", "Energies are electronic ones, extrapolated to no smearing, with no zero-point, thermal or entropy terms and no spin–orbit coupling. They hold for this slab and coverage, and the slab's size wasn't varied for this case.", "These are calculated steps on ideal slabs, and no forecast of whether or where a film grows, even where the methods agree. A rule that we built on such steps called 22 of 50 published cases of selective deposition rightly (44%), where always saying “no selectivity” gets 25."], "coverages": {"about": "An energy of adding is the equation's, for each molecule that was added since the row before, and is negative where that is favourable. Heights are those of each molecule's top atom above the clean face's four highest heavy atoms. The hidden share and the widest opening (a circle's diameter) are of the molecules' van der Waals spheres, seen from straight above. The spacing is the mean distance to the nearest molecule's foot. Charges are Bader's, for each molecule's largest fragment. All but the energies are r²SCAN+rVV10's.", "in_order": [{"molecules": 0, "per_nm2": 0.0, "dipole_e_Å": 0.07, "work_function_eV": 4.96}, {"molecules": 1, "per_nm2": 0.7, "energy_of_adding_eV": {"r²SCAN+rVV10": -1.63, "rev-vdW-DF2": -1.39, "optB88-vdW": -1.34, "RPBE": 0.36}, "bonds_to_the_face": {"Si–W": {"for_each_molecule": 1.0, "mean_Å": 3.15}, "C–W": {"for_each_molecule": 3.0, "mean_Å": 2.36}, "N–W": {"for_each_molecule": 1.0, "mean_Å": 2.36}}, "heights_Å": [5.4], "spacing_Å": 12.9, "hidden_share": 0.29, "widest_opening_Å": 7.6, "charge_e": -0.6, "dipole_e_Å": 0.96, "work_function_eV": 3.86}, {"molecules": 2, "per_nm2": 1.3, "bonds_to_the_face": {"C–W": {"for_each_molecule": 3.0, "mean_Å": 2.36}, "N–W": {"for_each_molecule": 1.0, "mean_Å": 2.39}, "Si–W": {"for_each_molecule": 0.5, "mean_Å": 3.14}}, "heights_Å": [5.4, 5.4], "spacing_Å": 6.6, "hidden_share": 0.57, "widest_opening_Å": 6.9, "charge_e": -0.67, "dipole_e_Å": 1.51, "work_function_eV": 3.19}, {"molecules": 3, "per_nm2": 2.0, "is": "the full layer", "bonds_to_the_face": {"Si–W": {"for_each_molecule": 0.3, "mean_Å": 3.18}, "C–W": {"for_each_molecule": 2.3, "mean_Å": 2.36}, "N–W": {"for_each_molecule": 1.0, "mean_Å": 2.4}}, "heights_Å": [5.4, 5.4, 5.5], "spacing_Å": 6.1, "hidden_share": 0.84, "widest_opening_Å": 1.4, "charge_e": -0.68, "dipole_e_Å": 1.8, "work_function_eV": 2.84}, {"molecules": 4, "per_nm2": 2.7, "is": "one more than the full layer", "bonds_to_the_face": {"C–W": {"for_each_molecule": 2.5, "mean_Å": 2.38}, "N–W": {"for_each_molecule": 0.8, "mean_Å": 2.45}}, "heights_Å": [5.5, 5.6, 5.6, 6.7], "spacing_Å": 5.7, "hidden_share": 0.98, "widest_opening_Å": 0.9, "charge_e": -0.65, "dipole_e_Å": 1.86, "work_function_eV": 2.78}]}, "full_layer": {"criterion": "By our own criterion the layer is full once further molecules would each gain over 1.2 eV less than the first, on average. That is, roughly and within bounds of our own, how much more weakly a molecule could bind and still be taken up and stay at 200 °C.", "molecules": 3, "per_nm2": 2.0, "count_by_each_method_among_the_listed_coverages": {"r²SCAN+rVV10": 3, "rev-vdW-DF2": 3, "optB88-vdW": 3, "RPBE": 3}}, "values": [{"quantity": "the energy of adding the first molecule", "eV": {"r²SCAN+rVV10": -1.63, "rev-vdW-DF2": -1.39, "optB88-vdW": -1.34, "RPBE": 0.36}, "agreement": "The slab's 3 methods with dispersion agree on the sign, and span 0.29 eV, or 18% of r²SCAN+rVV10's value. RPBE, without dispersion, has the opposite sign to r²SCAN+rVV10."}, {"quantity": "the mean energy of adding a molecule, up to the full layer", "eV": {"r²SCAN+rVV10": -1.43, "rev-vdW-DF2": -1.21, "optB88-vdW": -1.22, "RPBE": 0.71}, "agreement": "The slab's 3 methods with dispersion agree on the sign, and span 0.22 eV, or 15% of r²SCAN+rVV10's value. RPBE, without dispersion, has the opposite sign to r²SCAN+rVV10."}], "notes": ["On a 3×3 mesh of k-points, r²SCAN+rVV10 moves the first molecule's energy by -0.09 eV (5%).", "On a 3×3 mesh of k-points, r²SCAN+rVV10 moves the full layer's mean energy by -0.03 eV (2%).", "optB88-vdW's values are less sure, since the program warned of the cell with 4 molecules (density in vacuum).", "rev-vdW-DF2's values are less sure, since the program warned of the cell with 4 molecules (density in vacuum).", "RPBE's values are less sure, since the program warned of the cell with 4 molecules (density in vacuum)."], "structure": {"about": "The full layer as r²SCAN+rVV10 relaxed it, in Å, without the hydrogens on carbon. The vacuum lies along +z.", "cell_in_the_plane": [[12.94, 0.0], [-5.99, 11.47]], "molecules": ["Si 8.28 -0.44 15.66; C 9.39 0.27 14.31; C 6.73 0.44 16.18; C 9.34 -0.44 17.22; C 8.97 -3.09 15.77; N 7.94 -2.17 15.21; C 6.65 -2.61 15.80", "Si 8.69 5.24 15.75; C 8.93 3.77 14.65; C 10.08 6.47 16.02; C 8.33 4.60 17.49; C 5.99 5.41 15.64; N 7.20 6.09 15.15; C 7.15 7.48 15.67", "Si -5.06 13.78 15.65; C -5.28 15.20 14.43; C -6.43 12.58 16.08; C -4.71 14.61 17.31; C -2.35 13.60 15.65; N -3.55 12.87 15.17; C -3.52 11.54 15.83"], "atoms_of_the_face_that_they_are_bonded_to": "W 2.30 3.87 12.61; W 1.89 9.23 12.82; W 7.76 0.51 12.67; W 7.55 3.26 12.66; W 7.31 6.06 12.74; W 4.44 10.36 12.62; W 10.26 1.65 12.61; W 9.99 4.38 12.73; W -0.20 2.70 12.66; W 2.50 1.10 12.78"}, "run_times": ["search for a layer's packing with the learned potential PET-MAD and D3(BJ), 5 runs (105 to 189 atoms): 229 to 1,478 s each on 32 vCPUs (AMD EPYC).", "r²SCAN+rVV10 relaxation, with the learned potential PET-MAD choosing the steps, 3 runs (84 to 126 atoms): 91 to 229 s each on 16 vCPUs (AMD EPYC).", "r²SCAN+rVV10 single point, with a search for lower electronic states, 10 runs (84 to 189 atoms): 881 to 1,295 s each on 16 vCPUs (AMD EPYC, Intel Xeon).", "anneals by molecular dynamics, and relaxations with a learned potential, and not DFT, 5 runs (105 to 189 atoms): 153 to 245 s each on one shared H100.", "r²SCAN+rVV10 start of a relaxation, with the learned potential PET-MAD choosing the steps, 25 runs (105 to 189 atoms): 131 to 427 s each on 16 vCPUs (AMD EPYC, Intel Xeon).", "r²SCAN+rVV10 relaxation of a molecule in the DFT code, with the learned potential PET-MAD choosing the steps, 2 runs (2 to 22 atoms): 13 to 45 s each on 8 vCPUs (AMD EPYC).", "r²SCAN+rVV10 single point of a molecule in the DFT code, with a search for lower electronic states, 2 runs (2 to 22 atoms): 14 to 36 s each on 8 vCPUs (AMD EPYC).", "search for a layer's weakest molecule with the learned potential PET-MAD and D3(BJ) (147 atoms): 53 s on 16 vCPUs (AMD EPYC).", "rev-vdW-DF2 single point, with a search for lower electronic states, 6 runs (84 to 168 atoms): 444 to 808 s each on 16 vCPUs (AMD EPYC, Intel Xeon).", "optB88-vdW single point, with a search for lower electronic states, 6 runs (84 to 168 atoms): 441 to 702 s each on 16 vCPUs (AMD EPYC, Intel Xeon).", "RPBE single point, with a search for lower electronic states, 6 runs (84 to 168 atoms): 415 to 646 s each on 16 vCPUs (AMD EPYC, Intel Xeon).", "rev-vdW-DF2 single point of a molecule in the DFT code, with a search for lower electronic states, 2 runs (2 to 22 atoms): 14 to 46 s each on 8 vCPUs (AMD EPYC).", "optB88-vdW single point of a molecule in the DFT code, with a search for lower electronic states, 2 runs (2 to 22 atoms): 14 to 47 s each on 8 vCPUs (AMD EPYC).", "RPBE single point of a molecule in the DFT code, with a search for lower electronic states, 2 runs (2 to 22 atoms): 7 to 24 s each on 8 vCPUs (AMD EPYC).", "r²SCAN+rVV10 single point, with a search for lower electronic states (147 atoms): 527 s on 32 vCPUs (AMD EPYC)."]}